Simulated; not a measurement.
{"formula": "Cs3KTl2Br6", "space_group": "C2/m", "property": "refractive index and optical absorption", "method": {"name": "r²SCAN+rVV10 by independent particles, moved to HSE06's gap, without excitons, local fields, phonons or spin–orbit coupling", "program": "dft", "known_error": "In our tests on 54 crystals with direct gaps over 1.2 eV, it missed the refractive index measured below the gap by 3% on average, while Abbe numbers were about a quarter too high, and absorption near the edge was often only half the measured."}, "notes": ["If p, d or f levels of Tl form a band edge, spin–orbit coupling mixes them, which can brighten a weak or forbidden transition, though not one that parity forbids, and can shrink the spread between polarisations.", "The onsets share the error of HSE06's gap. In our tests on ten halides of Tl or Pb, HSE06 without spin–orbit coupling missed the measured gap by 0.3 eV on average, either way.", "In our tests on five halides of Tl or Pb, HSE06's gap with the coupling was 0.4 to 1.0 eV narrower than the measured one.", "Coordinates of k are in the reciprocal axes of the conventional cell.", "The remaining notes are on the crystal's structure and ground state.", "Without spin–orbit coupling, the gap in r²SCAN+rVV10 of a halide of Tl or Pb is typically about 10% too narrow.", "With spin–orbit coupling a gap in r²SCAN+rVV10 is usually too narrow, so it needn't be nearer the real one than the gap without."], "caution": "Some of these results are doubtful; see the notes after them.", "structure": {"cell": {"a": 8.433, "b": 14.591, "c": 8.456, "beta": 109.38}, "sites": [["Cs", "2a", 0, 0, 0], ["Cs", "4g", 0, 0.3306, 0], ["K", "2d", 0, 0.5, 0.5], ["Tl", "4h", 0, 0.1658, 0.5], ["Br", "4i", 0.2463, 0, 0.7266], ["Br", "8j", 0.2388, 0.3352, 0.7229]], "relaxed_in": "r²SCAN+rVV10", "starting_structure": "a calculated one from the Alexandria database"}, "values": {"refractive_index_at_long_wavelengths": 1.79, "electronic_permittivity": 3.2, "refractive_index_at_589_nm": 1.84, "refractive_index_at_589_nm_by_polarisation": {"perpendicular to the ab plane": 1.83, "along b": 1.84, "along a": 1.84}, "birefringence_at_long_wavelengths": 0.014, "birefringence_at_589_nm": 0.016, "abbe_number": 24, "onset_of_direct_absorption_at_1_per_μm_eV": 4.63, "onset_above_band_gap_eV": 0.22, "onset_of_direct_absorption_at_10_per_μm_eV": 5.02, "direct_absorption_at_589_nm_per_μm": 0, "efficiency_of_an_ideal_solar_cell_0.5_μm_thick_by_direct_absorption_percent": 0.0}, "ground_state": {"method": "r²SCAN+rVV10", "program": "dft", "energy_above_hull_meV_per_atom": 41, "magnetic_order": "none"}, "notes_on_the_results": {"notes": ["Every transition is moved up by 0.55 eV, which makes the least direct gap 4.42 eV, as in HSE06. That is also its band gap, to within 0.02 eV.", "The transition across r²SCAN+rVV10's least direct gap, at the zone-boundary point k = (0, 0, 0.5), is forbidden or nearly so: its Kane energy 2|p|²/m is under 0.01 eV. The first transition at that point whose mean Kane energy is 1 eV or more lies 0.13 eV higher.", "Some polarisation reaches 1 per μm at 4.57 eV, and at 4.89 eV all of them do, a spread of 0.32 eV. The first polarisation lies perpendicular to the ab plane and the last along b, 90° apart.", "Up to 11 eV, the mean ε₂, smoothed by 0.1 eV, has peaks of 5.7 at 6.1 eV and 3.2 at 10.0 eV.", "Spin–orbit coupling, which is left out, narrows the least direct gap by 0.22 eV, and may move the onsets by as much."]}, "run_times": {"this_property": ["HSE06 single point with band energies (12 atoms, 18 k-points, bands at 5 k-points): 22 s on 16 vCPUs (AMD EPYC).", "r²SCAN+rVV10 single point with independent-particle optics (12 atoms, 32 k-points, 16-point k-mesh for the optics, 134 bands, k·p interpolation between the k-points): 75 s on 4 vCPUs (Intel Xeon).", "r²SCAN+rVV10 single point with independent-particle optics (12 atoms, 32 k-points, 1 k-point for the optics, 38 empty bands): 44 s on 4 vCPUs (Intel Xeon).", "Together these used 14 vCPU-minutes."]}}